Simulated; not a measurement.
{"formula": "EuMg2Sb2", "space_group": "P-3m1", "property": "the gap in a hybrid made for molecules, with unscreened exchange at long range", "method": {"name": "a long-range corrected hybrid, starting from the crystal as relaxed in r²SCAN+rVV10", "program": "our DFT code", "settings": {"hybrid": "CAM-B3LYP"}, "run_in": "CAM-B3LYP", "as_run": ["Our DFT code calculated the crystal as relaxed in r²SCAN+rVV10, with no atom moved and in its magnetic order, in CAM-B3LYP, which has 19% exact exchange at short range and 65% at long range, with parameters fitted to molecules."], "in_general": "CAM-B3LYP (Yanai et al., 2004) and LC-ωPBE (Vydrov and Scuseria, 2006) lack a crystal's screening. Spin–orbit coupling and zero-point motion are left out. Allowing for those, in our tests CAM-B3LYP's gaps were 1 to 3 eV too wide in semiconductors and main-group oxides, and LC-ωPBE's 4 to 5, reaching 5 and 7 with partly filled d shells. CAM-B3LYP was within about 1 eV in alkali halides and alkaline-earth fluorides. Our DFT code gives the levels and the moments. Our own scripts find the band edges, taking levels between the k-mesh's points from a like hybrid of shorter range.", "caveats": ["With divalent europium a hybrid's gap can depend on the code. In HSE06, on the same structures of 18 such crystals, VASP's gap was 6 to about 75% narrower than that of our DFT code, with a median of 13%. The difference was mostly about 0.2 eV, so it matters most in narrow gaps. Our DFT code is probably nearer to HSE06's own result, since its all-electron and PAW gaps agreed within 3% in three such crystals, though no independent code has confirmed that."]}, "notes": ["Our DFT code calculated the crystal as relaxed in r²SCAN+rVV10, with no atom moved and in its magnetic order, in CAM-B3LYP, which has 19% exact exchange at short range and 65% at long range, with parameters fitted to molecules."], "values": {"band_gap_by_CAM-B3LYP_in_eV": 3.52}, "structure": {"cell": {"a": 4.684, "c": 7.655}, "sites": [["Eu", "1a", 0, 0, 0], ["Mg", "2d", "1/3", "2/3", 0.3695], ["Sb", "2d", "1/3", "2/3", 0.7487]], "relaxed_in": "r²SCAN+rVV10", "starting_structure": "a measured one from the Crystallography Open Database"}, "notes_on_the_results": {"notes": ["Band gap (CAM-B3LYP): 3.52 eV, indirect. The least direct gap is 4.41 eV. That is in the zone of the magnetic cell, which is twice as large as the crystal's primitive cell and folds its bands. r²SCAN+rVV10's own gap is 0.12 eV, and its least direct gap is 0.25 eV. With divalent europium this gap depends on the code: VASP's is usually narrower than our DFT code's.", "Moments in CAM-B3LYP: Eu 6.95 (6.92 before) μB, with a net moment of 0.00 μB per formula unit."]}, "run_times": {"this_calculation": ["Our DFT code, CAM-B3LYP single point (10 atoms, 36 k-points, spin-polarised): 83 s on 16 vCPUs (AMD EPYC).", "Our DFT code, double-range-separated hybrid single point with band energies (10 atoms, 36 k-points, bands at 3 k-points, spin-polarised): 97 s on 16 vCPUs (AMD EPYC).", "Together these used 48 vCPU-minutes."]}}